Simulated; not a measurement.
{"property": "capture of carriers at a defect's level", "host": "SiGe, ordered as zinc blende (the real alloy is random)", "formula": "SiGe", "space_group": "F-43m", "defect": "P on a site of Ge next to a vacancy of Si", "symbol": "P_Ge–v_Si", "level": "(-1/-2)", "series": ["Capture at the levels of P_Ge–v_Si in SiGe, ordered as zinc blende (the real alloy is random)", "Capture at the (-1/-2) level of P_Ge in SiGe, ordered as zinc blende (the real alloy is random), alone and with a neighbouring defect", "Capture at the (-1/-2) level of v_Si in SiGe, ordered as zinc blende (the real alloy is random), alone and with a neighbouring defect"], "method": "Every value is calculated by DFT, and not measured, in our plane-wave PAW DFT code. Each is under its method's name: the screened hybrid HSE06; DD-r²SCAN, which is r²SCAN with a share of 1/ε∞ = 0.081 of unscreened exact exchange; the middle-range hybrid HISS; or plain r²SCAN, whose gap is too narrow. The cell has 216 sites, on r²SCAN's lattice, with a shifted 2×2×2 k-mesh and smooth cutoffs centred on 360 eV (HSE06 and HISS) and 390 eV (DD-r²SCAN and r²SCAN). The defect's runs and the band edges take large frozen cores for Ge. Each charge's start came from a search of many sites, shapes and spins in r²SCAN and HSE06, on an earlier build. HSE06 relaxed those starts. To find two states that a downhill path joins, one charge's structure is then given the other charge and relaxed. Each method relaxed both states at those spins, and followed each along the line through the minima, with closed shells kept unpolarised. Lower electronic states were searched for at both minima's structures, and not at the other points. The points take a looser SCF tolerance than the default, which moved a test's energy by under 0.2 meV. Where the carrier leaves its orbital on the defect, the difference of the two curves is extended as a straight line. Levels have Kumagai and Oba's correction (Phys. Rev. B 89, 195205), and count from that method's own band edges. Cross-sections follow Alkauskas, Yan and Van de Walle (Phys. Rev. B 90, 075202), on each method's anharmonic curves. All take HSE06's electron–phonon coupling with the bands within 26 meV of the edge, uncorrected for the cell's charge, and a point charge's Sommerfeld factor at HSE06's harmonic mean mass. That analysis is by our own code. There is no spin–orbit coupling, dispersion term, vibrational entropy or narrowing of the gap by vibrations.", "lab_check": {"result": "This kind missed most of the marks that were set before it was compared with measurements. Only its levels passed. The figures are HSE06's, mostly for Si, Ge and GaN, and no gate oxide or silicon nitride was checked.", "levels": "Passed in HSE06 and DD-r²SCAN, and missed in the other two. 55 of 57 were found, and missed by 0.13 eV on average (10% of the gap), and by up to 0.67. DD-r²SCAN's missed by 0.13, HISS's by 0.18 and r²SCAN's by 0.28. Differences within a host missed by 0.14 eV, which is 90% of their mean size, though those over 0.2 eV had the right sign in 93% of pairs. The only three in oxides (Ga₂O₃ and ZnO) were all about 0.4 eV too shallow (34 to 71% of their depth). HSE06's gaps of GaN and AlN are 8% too narrow, and the other hybrids' 5 to 16% too wide. Oxides' gaps may be further off.", "relaxation_energies": "Missed. 20 were too large by 0.17 eV on average (53% of the measured mean), as an offset and not a factor, and the other hybrids' were larger still. In GaN about 0.07 eV of that comes from how the measured ones are defined. Changes within a host were good to 28%, and those over 0.1 eV had the right sign in 96% of pairs. Ten phonon energies were 37% too low, largely as they leave out the ions beyond the cell.", "light": "Missed. All 16 energies were too low, by 0.45 eV on average (17%; DD-r²SCAN's missed by 12% and HISS's by 11%) and by up to 1.3 in ZnO, though changes over 0.2 eV within a host all had the right sign. Ten widths in GaN were within 11% on average, but their order was unreliable.", "cross_sections": "Missed badly. 30 of 44 got a value. The 16 that release under three times their relaxation energy were off by a median factor of 10, and by up to 10⁵. The other 14 were off by a median factor of about 6,000, and by up to 10¹⁰ or more, nearly all too low, as were all 7 at attractive centres.", "barriers": "Missed. The cross-sections' own had a value for only 11, which missed by 0.02 eV on average, or as much as their size. Of the 16 classical barriers on the curves, 8 were under 0.1 eV, and the rest were 0.12 to 2.3 eV. So a high barrier or a small cross-section here doesn't show that the real capture is slow."}, "known_error": "A random sample, of 69 levels of 25 defects, was repeated in HSE06 in a cell about twice as large, at one k-point. In gaps over 2 eV the levels moved by 0.3% of the gap on average, the relaxation energies by 1.5% of their mean and the barriers by 5% of theirs. In narrower gaps those were 1.3%, 7% and 27%, the last mostly in a few cases. Cross-sections typically moved under twofold, but at worst by over 10⁵ (in Ge). By the later, fuller set of those repeats, about one in nine distances between the minima, and one in seven Huang–Rhys factors, moved by 10% or more. Searching 26 crossings in all coordinates changed their barriers by about 20% of their mean, and lowered 5 by over 0.1 eV. In a small cell, VASP's HSE06 repeated 172 sums of the two relaxation energies to 0.3% of their mean in the wider gaps, and to 0.5% in the narrower. In one more it ended in another electronic state, and was 55% higher. A barrier that rests on an extended curve is rough. Searching 61 defects again, with three times the random moves, found a lower state at 7 of their 183 stable charges (4%).", "definitions": "Q is the mass-weighted distance along the straight line from the higher charge's minimum (x = 0) to the lower's (x = 1). A charge's relaxation energy is its energy at the other's structure above its own minimum. Its phonon energy is from the cell's curvature along Q about that minimum, and its Huang–Rhys factor counts the phonons in its relaxation. A barrier on the curves is the least classical energy at which the two states meet, with the carrier at its band's edge. Tunnelling or a crossing off the line can make a real activation energy far lower, and a repulsive centre's field adds to it. Marcus's is (released − λ)²/4λ, for the mean relaxation energy λ, where the two are within twofold. A capture is inverted if it releases more than the final charge's relaxation energy. Light's energies are vertical ones, between the level and that band's edge. They're given where they lie in the gap and both charges keep the carrier on the defect, and don't show that it glows. A width is at half height, for a Gaussian. It takes one vibration along the line for all those in the cell, and so is narrower than they would give wherever soft and stiff ones both take part. A cross-section is for direct capture by many phonons alone, into one final structure, and is the coefficient over √(3kT/m), with the density-of-states mass. It leaves out capture through excited or hydrogen-like states, other vibrations, Auger capture and light, so a real one can be far larger. The carrier is taken to be in its band, though many oxides trap holes by themselves. A host's atom between the sites, with an empty site beside it, has sometimes just swung aside by about 1 Å, with its bonds whole. A small v is a vacancy.", "notes_with_values_in_HSE06_unless_they_name_another_method": ["Some of these results are doubtful; see the notes after them."], "band_gap_eV": {"HSE06": 1.09, "DD-r²SCAN": 1.1, "HISS": 1.35, "r²SCAN": 0.77}, "level_above_valence_band_eV": {"HSE06": 0.86, "DD-r²SCAN": 0.86, "HISS": 1.15, "r²SCAN": 0.65}, "distance_between_the_minima_u½Å": {"HSE06": 2.68, "DD-r²SCAN": 2.57, "HISS": 2.68, "r²SCAN": 2.34}, "longest_move_of_an_atom_Å": {"HSE06": 0.14, "DD-r²SCAN": 0.14, "HISS": 0.15, "r²SCAN": 0.12}, "states": [{"charge": -1, "net_spin_μB": 2, "structure_in_HSE06": "One P lies on a 4-fold site of Ge, with 3 Si at 2.30 Å. A 4-fold site of Si is empty, 2.38 Å from the P.", "relaxation_energy_eV": {"HSE06": 0.16, "DD-r²SCAN": 0.16, "HISS": 0.19, "r²SCAN": 0.13}, "phonon_energy_meV": {"HSE06": 14, "DD-r²SCAN": 14, "HISS": 15, "r²SCAN": 14}, "Huang_Rhys_factor": {"HSE06": 12.0, "DD-r²SCAN": 11.0, "HISS": 13.0, "r²SCAN": 8.9}}, {"charge": -2, "net_spin_μB": 1, "structure_in_HSE06": "One P lies on a 4-fold site of Ge, with 3 Si at 2.30 Å. A 4-fold site of Si is empty, 2.36 Å from the P.", "relaxation_energy_eV": {"HSE06": 0.15, "DD-r²SCAN": 0.15, "HISS": 0.17, "r²SCAN": 0.1}, "phonon_energy_meV": {"HSE06": 14, "DD-r²SCAN": 14, "HISS": 14, "r²SCAN": 14}, "Huang_Rhys_factor": {"HSE06": 11.0, "DD-r²SCAN": 11.0, "HISS": 12.0, "r²SCAN": 7.2}}], "electron_capture": {"reaction": "P_Ge–v_Si(-1) + e⁻ → P_Ge–v_Si(-2)", "centre": "repulsive", "energy_released_eV": {"HSE06": 0.23, "DD-r²SCAN": 0.24, "HISS": 0.2, "r²SCAN": 0.12}, "barrier_rests_on_an_extended_curve_in": "HSE06, DD-r²SCAN and HISS", "barrier_on_the_curves_eV": {"HSE06": 0.01, "DD-r²SCAN": 0.02, "HISS": 0.0, "r²SCAN": 0.0}, "Marcus's_barrier_eV": {"HSE06": 0.01, "DD-r²SCAN": 0.01, "HISS": 0.0, "r²SCAN": 0.0}, "emitted_light_eV": {"HSE06": 0.08, "DD-r²SCAN": 0.09}, "absorbed_light_that_frees_the_carrier_eV": {"HSE06": 0.4, "DD-r²SCAN": 0.39, "HISS": 0.39, "r²SCAN": 0.24}, "direct_multiphonon_cross_section_at_300_K_cm²": {"HSE06": 1.5e-16, "DD-r²SCAN": 1.3e-16, "HISS": 1.6e-16, "r²SCAN": 2.5e-16}, "its_range_among_the_hybrids_in_decades": 0.1, "in_HSE06": {"coupling_eV_per_u½Å": 0.0066, "coupling_taken_at": "P_Ge–v_Si(-2)", "Sommerfeld_factor_at_300_K": 0.045, "coefficient_at_300_K_cm³_per_s": 3e-09, "cross_section_cm²": {"150 K": 5.5e-17, "450 K": 2.1e-16}, "its_activation_energy_near_300_K_eV": 0.03}}, "hole_capture": {"reaction": "P_Ge–v_Si(-2) + h⁺ → P_Ge–v_Si(-1)", "centre": "attractive", "energy_released_eV": {"HSE06": 0.86, "DD-r²SCAN": 0.86, "HISS": 1.15, "r²SCAN": 0.65}, "barrier_rests_on_an_extended_curve_in": "HSE06, DD-r²SCAN, HISS and r²SCAN", "barrier_on_the_curves_eV": {"HSE06": 1.24, "DD-r²SCAN": 1.32, "HISS": "1.4 to over 2.5, by where the extension begins", "r²SCAN": "0.6 to 1.4, by where the extension begins"}, "Marcus's_barrier_eV": {"HSE06": 0.77, "DD-r²SCAN": 0.83, "HISS": 1.33, "r²SCAN": 0.66}, "emitted_light_eV": {"HSE06": 0.69, "DD-r²SCAN": 0.7, "HISS": 0.96, "r²SCAN": 0.53}, "its_width_at_0_K_eV": {"HSE06": 0.11, "DD-r²SCAN": 0.11, "HISS": 0.13, "r²SCAN": 0.1}, "absorbed_light_that_frees_the_carrier_eV": {"HSE06": 1.01, "DD-r²SCAN": 1.01, "HISS": 1.32, "r²SCAN": 0.75}, "doubts_on_the_cross_section": "In HSE06 the capture releases over three times its relaxation energy, where one vibration gives far too little, and other routes usually take over. The coupling is that of one of several orbitals of nearly the same energy, so the carrier's own may differ. An attractive centre often captures much faster through its hydrogen-like states.", "direct_multiphonon_cross_section_at_300_K_cm²": {"HSE06": "under 1e-24", "DD-r²SCAN": "under 1e-24"}, "in_HSE06": {"coupling_eV_per_u½Å": 0.013, "coupling_taken_at": "P_Ge–v_Si(-1)", "Sommerfeld_factor_at_300_K": 11.0}}, "agreement_between_methods": {"the_level_lies": {"in the gap's upper half": "HSE06, DD-r²SCAN, HISS and r²SCAN"}, "the_lower_barrier_on_the_curves_is": {"the electron's": "HSE06 and DD-r²SCAN"}, "the_electron's_capture_is": {"inverted": "HSE06, DD-r²SCAN, HISS and r²SCAN"}, "the_hole's_capture_is": {"inverted": "HSE06, DD-r²SCAN, HISS and r²SCAN"}, "range_of_λ_among_the_hybrids_as_percent_of_its_mean": 16}, "atoms_in_HSE06": {"orbital_that_takes_the_carrier": "By Löwdin's projections at x = 0.5 and one k-point, which can make like atoms differ, it has 29% on Ge3 (mostly p) and 14% on Ge2 (mostly p), and 18% on the half of the atoms that is furthest from the defect.", "bonds_and_near_distances_that_change_most_Å_from_-1_to_-2": ["Ge1–Ge2 3.427 → 3.167", "Ge3–P1 3.729 → 3.601", "Ge2–Ge3 3.431 → 3.341", "Ge2–Si6 2.434 → 2.475", "Ge1–Si4 2.435 → 2.474", "Si8–Ge3 2.409 → 2.430", "Si7–Ge6 2.423 → 2.403", "Si5–Ge5 2.423 → 2.403", "Si4–Ge4 2.423 → 2.440"], "shortest_distances_between_a_vacancy's_neighbours_Å": ["Ge–Ge 3.43 → 3.17 (3.92 in the perfect crystal)", "Ge–Ge 3.43 → 3.34 (3.92 in the perfect crystal)", "Ge–Ge 3.43 → 3.34 (3.92 in the perfect crystal)", "Ge–P 3.73 → 3.60 (3.92 in the perfect crystal)", "Ge–P 3.73 → 3.64 (3.92 in the perfect crystal)", "Ge–P 3.73 → 3.64 (3.92 in the perfect crystal)"], "columns": "atom | place at x = 0, in Å from the defect's middle | move to x = 1, in Å | moments at x = 0 and 1, in μB", "nearest_atoms": ["P1 | 0.69 0.69 -0.69 | -0.01 -0.01 0.01 | 0.02 0.01", "Ge1 | -1.95 -1.95 -0.48 | -0.02 0.13 0.05 | 0.30 0.20", "Ge2 | -1.95 0.48 1.95 | -0.02 -0.06 -0.13 | 0.30 0.19", "Ge3 | 0.48 -1.95 1.95 | -0.01 0.08 -0.08 | 0.30 0.02", "Si1 | 2.05 2.05 0.56 | 0.00 -0.02 0.01 | 0.00 0.00", "Si2 | 2.05 -0.56 -2.05 | 0.00 -0.01 0.02 | 0.00 0.00", "Si3 | -0.56 2.05 -2.05 | -0.01 -0.01 0.01 | 0.00 0.00", "Si4 | -0.71 -3.39 -2.00 | -0.02 0.06 0.06 | 0.06 0.07", "Si5 | 2.00 -0.71 3.39 | 0.02 -0.07 0.00 | 0.06 0.01", "Si6 | -0.71 2.00 3.39 | -0.02 -0.06 -0.06 | 0.06 0.07", "Si7 | 2.00 -3.39 0.71 | 0.02 0.00 0.07 | 0.06 0.01", "Si8 | -0.69 -3.44 3.44 | 0.08 0.03 -0.03 | 0.03 0.00", "Ge4 | -2.06 -4.81 -3.44 | 0.01 0.03 0.03 | 0.03 0.03", "Ge5 | 3.44 -2.06 4.81 | 0.03 0.00 0.02 | 0.03 0.00", "Ge6 | 3.44 -4.81 2.06 | 0.03 -0.02 0.00 | 0.03 0.00"]}, "curves_in_HSE06": {"columns": "x | Q in u½Å | the cell's energy in eV above its own minimum, of P_Ge–v_Si(-1) | of P_Ge–v_Si(-2). Brackets mark a point that the curve leaves out, as one charge's electrons are changing their state there or before it, and a dash one that wasn't obtained.", "points": ["-3.94 | -10.57 | 2.586 | –", "-2.88 | -7.72 | 1.396 | –", "-1.89 | -5.06 | 0.600 | –", "-0.92 | -2.46 | 0.142 | (0.352)", "0.00 | 0.00 | 0.000 | 0.152", "0.25 | 0.67 | 0.010 | 0.088", "0.50 | 1.34 | 0.041 | 0.040", "0.75 | 2.01 | 0.093 | 0.010", "1.00 | 2.68 | 0.164 | 0.000", "1.94 | 5.20 | 0.599 | 0.151", "2.85 | 7.63 | (1.234) | 0.629", "3.68 | 9.87 | – | 1.447", "4.45 | 11.94 | – | 2.677"]}, "host_crystal": {"primitive_cell_Å": ["2.7734 -2.7734 0.0000", "-2.7734 0.0000 -2.7734", "2.7734 2.7734 0.0000"], "supercell_matrix": [[3, 6, 3], [3, 0, 3], [3, 0, -3]], "nearest_image_Å": 16.6, "means_over_directions_in_HSE06": {"optical_permittivity": 12.37, "static_permittivity": 12.4}, "masses_of_one_band_and_valley_in_HSE06": {"electron": {"density_of_states": 0.33, "harmonic_mean": 0.26}, "hole": {"density_of_states": 0.46, "harmonic_mean": 0.16}}}, "notes_on_the_results": {"notes_with_values_in_HSE06_unless_they_name_another_method": ["P_Ge–v_Si(-1) has parallel spins that are shared among several atoms, which a hybrid's single determinant may favour too much.", "In the search for starts P_Ge–v_Si(-1) had another spin within 0.1 eV, so its spin is undecided.", "In HISS and r²SCAN the range of the hole's barrier includes an extension from a point at which two orbitals seem to mix, which tends to be too high."]}, "run_times": ["HSE06 relaxation and search for lower electronic states in our DFT code, 3 runs (215 atoms): 37 to 45 s each on one H100.", "HSE06 in our DFT code: both charges' relaxations, the points of both curves, and the searches for lower electronic states (215 atoms): 416 s on one H100.", "HSE06 relaxation of the perfect supercell, and band edges in the primitive cell, in our DFT code (216 atoms): 20 s on one H200.", "HSE06 electron–phonon couplings with the band edges in our DFT code (215 atoms): 383 s on one H100.", "DD-r²SCAN in our DFT code: both charges' relaxations, the points of both curves, and the searches for lower electronic states (215 atoms): 594 s on one H100.", "DD-r²SCAN relaxation of the perfect supercell, and band edges in the primitive cell, in our DFT code (216 atoms): 28 s on one H200.", "HISS in our DFT code: both charges' relaxations, the points of both curves, and the searches for lower electronic states (215 atoms): 508 s on one H100.", "HISS relaxation of the perfect supercell, and band edges in the primitive cell, in our DFT code (216 atoms): 24 s on one H200.", "r²SCAN in our DFT code: both charges' relaxations, the points of both curves, and the searches for lower electronic states (215 atoms): 4,811 s on 32 vCPUs (AMD EPYC 9755).", "r²SCAN relaxation of the perfect supercell, and band edges in the primitive cell, in our DFT code (216 atoms): 45 s on 32 vCPUs (AMD EPYC)."]}